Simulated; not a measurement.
{"material": "amorphous SiO₂/largely crystalline HfO₂ with an oxide layer of Cs", "family": "dipole layers between amorphous silica and largely crystalline hafnia", "design": {"dopant": "Cs", "codopant": null, "share": 50}, "added_cations_1e14_per_cm2": {"Cs": 7.26}, "method": "Learned potentials made this structure. NEP89 quenched the two films, and PET-MAD relaxed them, and then, with every mass set to 25 u, melted the middle of the stack at 5000 K, held it at 3200 K for 4.5 ps, cooled it to 1400 K in 9 ps and then to 100 K, and relaxed it. r²SCAN at 500 eV (PAW, Γ point, dipole correction) then relaxed it for up to 12 steps, towards 0.12 eV/Å. Atoms tagged 0 stayed where the potentials put them, and those tagged 2 moved as one body. The undoped stacks' and crystalline oxides' values were calculated beforehand in the DFT code, with the same PAW files. A threshold shift is the vacuum step of a blank, which is the same stack with a layer of HfO₂, less this stack's.", "check_against_measurements": "This method missed its check: for six elements, differences between mean shifts were 0.32 V off, where 0.25 was allowed and predicting no change gives 0.44. That supports a large change's direction, and not its size. The other quantities are unchecked. No measured shift was compared for Cs.", "limits": "There is no silicon channel, gate metal or fixed charge, and the layer was put at the interface by hand. The potentials have no explicit long-range electrostatics. PET-MAD's energies favour large dipoles more than r²SCAN's do, so it probably exaggerates differences between layers. The slab's free faces can set its gap. The melt's height is fixed by an assumed volume for each oxide, which the added thickness mostly repeats.", "note": "This is one small glass. Its step scatters from glass to glass by 0.6 to 1.2 V, depending on the layer, so only the mean of many is a prediction. A state's shares are as the DFT code divides it among the atoms, and another division would give other shares.", "zero_of_the_shifts": "The blank only adds HfO₂ to HfO₂, which should shift nothing, yet its vacuum step lies 0.26 ± 0.05 V from that of the stack with no layer, for an unknown cause. So the zero of these shifts is unsure by about that much, and those from the blank were mostly more negative than the measured ones.", "threshold_shift_of_all_cells_V": {"mean": -2.41, "standard_error": 0.131, "cells": 118, "mean_from_the_stack_with_no_layer": -2.133}, "r2SCAN": {"vacuum_step_hafnia_less_silica_eV": 2.435, "slab_gap_eV": 1.391, "highest_filled_state_shares": {"Si": 0.0, "O": 0.94, "Hf": 0.06, "Cs": 0.01}, "lowest_empty_state_shares": {"Si": 0.28, "O": 0.69, "Hf": 0.0, "Cs": 0.03}, "threshold_shift_V": -3.831, "largest_force_left_eV_per_angstrom": 0.646, "dopants": {"Cs": {"effective_coordination_number": 4.87, "oxygen_bond_angstrom": 2.97, "share_of_its_oxygens_on_Si": 0.52, "share_of_its_oxygens_on_Hf": 0.48}}, "Si_O_Si_bridges": 48, "oxygens_on_one_Si": 1, "O_O_bonds": 0}, "structure_from_the_learned_potentials": {"cell_angstrom": [10.5, 10.5, 30.0], "elements": "Si O O Si O O O O O O O O O O Si O O O O Si O Si O Si O O O Si O O Si O Si Si O O O O O Si O O Si Si Si Si Si O O O O O O Si Si O O O Si Si Si Si O O O O O O Si Si O O O O Hf O O Hf Hf O O Hf O O O O O Hf Hf O O Hf Hf O O Hf O O O O O Hf O O O Hf Hf Hf O O Hf O O O Hf O O O O O O O O Hf O Hf Hf Hf Hf O O O O O O O O Hf Hf Hf Hf O O O Cs Cs O O O Cs Cs Cs Cs O Cs Cs", "tags": "100111110011010010000000101011011001100100010100000110010011110011111001221221222221111112221121211121212221121212221122112211212111221212221111111111111111", "positions_angstrom": [[5.253, 5.164, 9.719], [6.033, 1.217, 6.105], [3.886, 8.082, 8.421], [2.986, 4.859, 11.624], [1.343, 1.116, 11.816], [10.4, 6.684, 11.486], [10.364, 0.272, 9.66], [6.559, 4.211, 10.162], [4.447, 2.524, 7.832], [1.002, 2.716, 5.069], [3.252, 3.098, 12.175], [7.732, 2.06, 11.152], [8.086, 0.843, 7.791], [1.299, 7.888, 9.437], [3.244, 1.565, 8.362], [6.092, 9.52, 7.638], [4.101, 5.494, 12.712], [9.304, 9.105, 7.84], [6.905, 5.936, 5.834], [1.547, 9.244, 5.672], [5.449, 5.414, 8.084], [9.769, 4.477, 8.301], [0.288, 3.91, 7.201], [2.596, 6.413, 5.795], [6.56, 10.381, 12.205], [10.462, 9.365, 5.393], [7.948, 10.126, 9.993], [6.982, 0.121, 6.808], [6.463, 6.637, 13.257], [3.79, 4.609, 10.158], [2.14, 1.703, 5.683], [9.05, 4.339, 11.418], [5.2, 6.731, 12.339], [4.805, 9.402, 8.608], [7.857, 9.764, 5.739], [8.817, 3.355, 9.034], [2.471, 6.591, 11.329], [8.753, 5.523, 7.611], [1.642, 5.239, 5.197], [2.884, 1.688, 11.489], [5.622, 3.816, 5.933], [9.032, 7.354, 5.776], [8.516, 5.862, 6.047], [7.848, 0.452, 11.385], [4.952, 2.414, 6.281], [0.282, 0.011, 11.256], [9.152, 8.893, 6.205], [4.192, 6.049, 5.776], [2.104, 0.169, 5.131], [2.278, 7.878, 5.09], [9.487, 4.816, 5.186], [2.853, 1.837, 9.881], [0.906, 9.051, 11.62], [5.515, 5.344, 6.448], [2.284, 7.912, 8.173], [5.272, 9.567, 10.13], [2.138, 6.531, 7.35], [2.01, 1.713, 7.319], [9.014, 10.411, 8.779], [1.241, 7.548, 11.018], [10.49, 5.094, 11.095], [7.987, 3.503, 10.429], [3.814, 0.082, 8.199], [1.738, 9.137, 7.276], [0.128, 5.145, 9.479], [9.332, 0.192, 12.085], [5.443, 6.487, 10.67], [3.961, 0.504, 11.961], [5.055, 9.794, 11.714], [0.465, 4.179, 5.611], [3.65, 2.209, 5.334], [4.674, 8.375, 12.377], [7.269, 10.107, 24.865], [2.021, 3.096, 24.882], [9.982, 10.216, 19.693], [2.022, 10.101, 24.87], [4.465, 6.593, 24.931], [4.558, 9.815, 19.692], [5.894, 3.096, 23.391], [9.709, 3.1, 24.928], [7.269, 3.104, 24.859], [0.649, 10.102, 23.399], [9.71, 6.604, 24.922], [4.285, 3.48, 17.302], [0.999, 3.095, 21.288], [3.997, 1.169, 19.268], [6.428, 3.059, 21.22], [2.308, 4.971, 20.873], [7.221, 5.033, 20.723], [2.021, 6.604, 24.881], [4.465, 3.091, 24.926], [0.651, 3.103, 23.408], [2.032, 8.33, 20.725], [5.882, 8.432, 19.197], [10.034, 4.851, 23.113], [2.412, 1.397, 20.805], [2.057, 8.349, 22.919], [9.907, 0.018, 17.647], [6.712, 1.956, 18.812], [9.603, 2.842, 17.562], [7.306, 8.351, 22.914], [8.311, 1.221, 17.599], [10.032, 8.352, 23.107], [8.316, 6.911, 19.954], [2.06, 4.854, 22.926], [8.564, 8.352, 24.496], [3.313, 1.344, 24.504], [7.383, 1.175, 20.725], [0.795, 6.521, 21.278], [7.307, 4.859, 22.91], [10.142, 6.393, 19.317], [4.464, 10.094, 24.929], [6.221, 6.669, 21.364], [9.71, 10.102, 24.922], [8.56, 1.351, 24.493], [7.304, 1.352, 22.907], [9.201, 1.709, 20.148], [9.074, 4.539, 19.968], [10.033, 1.355, 23.109], [4.778, 1.345, 23.107], [6.038, 4.8, 19.188], [9.985, 6.293, 17.429], [4.783, 4.848, 23.116], [3.313, 8.343, 24.504], [8.659, 9.875, 21.245], [7.251, 8.441, 20.665], [8.561, 4.851, 24.496], [10.424, 3.112, 19.413], [5.895, 10.097, 23.396], [3.482, 3.339, 20.49], [6.009, 10.178, 21.227], [0.901, 10.212, 21.251], [2.057, 1.356, 22.919], [4.781, 8.345, 23.113], [7.672, 1.16, 15.789], [7.271, 6.603, 24.875], [1.149, 1.39, 19.27], [0.652, 6.602, 23.404], [5.9, 6.598, 23.401], [3.316, 4.845, 24.509], [4.986, 3.055, 19.023], [3.245, 6.652, 20.555], [3.341, 9.994, 21.237], [2.989, 8.858, 18.959], [7.994, 8.725, 15.046], [2.102, 0.296, 16.887], [0.342, 8.343, 19.479], [1.301, 4.436, 11.762], [7.85, 10.221, 19.066], [4.333, 6.599, 17.797], [1.531, 4.675, 16.344], [8.001, 7.274, 9.931], [9.656, 2.386, 14.225], [1.174, 4.814, 19.173], [7.67, 4.977, 16.824], [5.268, 2.792, 14.623]]}, "structure_after_r2SCAN": {"cell_angstrom": [10.5, 10.5, 30.0], "elements": "Si O O Si O O O O O O O O O O Si O O O O Si O Si O Si O O O Si O O Si O Si Si O O O O O Si O O Si Si Si Si Si O O O O O O Si Si O O O Si Si Si Si O O O O O O Si Si O O O O Hf O O Hf Hf O O Hf O O O O O Hf Hf O O Hf Hf O O Hf O O O O O Hf O O O Hf Hf Hf O O Hf O O O Hf O O O O O O O O Hf O Hf Hf Hf Hf O O O O O O O O Hf Hf Hf Hf O O O Cs Cs O O O Cs Cs Cs Cs O Cs Cs", "tags": "100111110011010010000000101011011001100100010100000110010011110011111001221221222221111112221121211121212221121212221122112211212111221212221111111111111111", "positions_angstrom": [[5.249, 5.181, 9.699], [6.033, 1.217, 6.105], [3.886, 8.082, 8.421], [3.009, 4.88, 11.579], [1.358, 1.159, 11.776], [10.446, 6.717, 11.492], [10.373, 0.281, 9.642], [6.569, 4.272, 10.179], [4.447, 2.524, 7.832], [1.002, 2.716, 5.069], [3.253, 3.142, 12.137], [7.744, 2.111, 11.142], [8.086, 0.843, 7.791], [1.299, 7.913, 9.426], [3.244, 1.565, 8.362], [6.092, 9.52, 7.638], [4.138, 5.55, 12.63], [9.304, 9.105, 7.84], [6.905, 5.936, 5.834], [1.547, 9.244, 5.672], [5.449, 5.414, 8.084], [9.769, 4.477, 8.301], [0.288, 3.91, 7.201], [2.596, 6.413, 5.795], [6.558, 10.44, 12.187], [10.462, 9.365, 5.393], [7.949, 10.178, 10.009], [6.982, 0.121, 6.808], [6.626, 6.637, 12.878], [3.788, 4.608, 10.11], [2.14, 1.703, 5.683], [9.069, 4.414, 11.379], [5.21, 6.78, 12.215], [4.805, 9.402, 8.608], [7.857, 9.764, 5.739], [8.822, 3.366, 9.038], [2.494, 6.634, 11.298], [8.753, 5.523, 7.611], [1.642, 5.239, 5.197], [2.899, 1.719, 11.478], [5.622, 3.816, 5.933], [9.032, 7.354, 5.776], [8.516, 5.862, 6.047], [7.866, 0.514, 11.413], [4.952, 2.414, 6.281], [0.285, 0.056, 11.252], [9.152, 8.893, 6.205], [4.192, 6.049, 5.776], [2.104, 0.169, 5.131], [2.278, 7.878, 5.09], [9.487, 4.816, 5.186], [2.861, 1.859, 9.865], [0.938, 9.102, 11.598], [5.515, 5.344, 6.448], [2.284, 7.912, 8.173], [5.27, 9.584, 10.124], [2.138, 6.531, 7.35], [2.01, 1.713, 7.319], [9.008, 10.412, 8.793], [1.266, 7.596, 11.016], [10.514, 5.146, 11.056], [7.995, 3.549, 10.44], [3.814, 0.082, 8.199], [1.738, 9.137, 7.276], [0.138, 5.189, 9.441], [9.354, 0.241, 12.072], [5.35, 6.577, 10.526], [3.954, 0.523, 11.935], [5.071, 9.836, 11.713], [0.465, 4.179, 5.611], [3.65, 2.209, 5.334], [4.69, 8.408, 12.366], [7.658, 11.449, 24.054], [2.41, 4.438, 24.072], [10.407, 11.545, 18.916], [2.41, 11.442, 24.06], [4.853, 7.935, 24.121], [4.954, 11.172, 18.898], [6.282, 4.438, 22.58], [10.097, 4.442, 24.118], [7.657, 4.445, 24.048], [1.037, 11.443, 22.588], [10.099, 7.945, 24.112], [4.601, 4.81, 16.642], [1.359, 4.424, 20.456], [4.299, 2.495, 18.468], [6.827, 4.399, 20.397], [2.676, 6.297, 20.07], [7.641, 6.371, 19.906], [2.409, 7.945, 24.07], [4.853, 4.432, 24.116], [1.039, 4.444, 22.597], [2.448, 9.64, 19.926], [6.284, 9.793, 18.36], [10.422, 6.192, 22.302], [2.777, 2.715, 20.01], [2.446, 9.69, 22.108], [10.288, 1.336, 16.811], [6.969, 3.096, 18.065], [9.995, 4.168, 16.737], [7.694, 9.692, 22.103], [8.68, 2.553, 16.941], [10.42, 9.694, 22.296], [8.704, 8.279, 19.055], [2.449, 6.195, 22.115], [8.952, 9.693, 23.685], [3.702, 2.685, 23.693], [7.787, 2.487, 19.992], [1.182, 7.859, 20.442], [7.696, 6.2, 22.099], [10.539, 7.72, 18.499], [4.852, 11.435, 24.118], [6.641, 8.01, 20.527], [10.099, 11.443, 24.111], [8.949, 2.693, 23.682], [7.692, 2.693, 22.096], [9.512, 3.054, 19.185], [9.508, 5.899, 19.187], [10.421, 2.696, 22.298], [5.166, 2.686, 22.297], [6.507, 6.07, 18.347], [10.35, 7.663, 16.6], [5.171, 6.189, 22.306], [3.701, 9.685, 23.694], [9.071, 11.276, 20.483], [7.658, 9.78, 19.855], [8.949, 6.192, 23.685], [10.824, 4.458, 18.59], [6.283, 11.438, 22.586], [3.871, 4.659, 19.763], [6.402, 11.506, 20.412], [1.306, 11.543, 20.444], [2.446, 2.697, 22.108], [5.169, 9.686, 22.303], [7.971, 2.341, 15.166], [7.659, 7.944, 24.064], [1.501, 2.696, 18.468], [1.04, 7.943, 22.594], [6.288, 7.939, 22.591], [3.704, 6.186, 23.698], [5.366, 4.368, 18.329], [3.648, 7.962, 19.78], [3.744, 11.309, 20.44], [3.408, 10.166, 18.163], [8.352, 9.688, 15.896], [2.534, 1.435, 16.192], [0.752, 9.682, 18.651], [1.331, 4.48, 11.692], [8.31, 11.433, 18.286], [4.73, 7.875, 17.044], [1.845, 5.946, 15.49], [7.98, 7.352, 10.262], [10.189, 2.894, 13.938], [1.57, 6.146, 18.33], [7.996, 6.058, 15.82], [5.486, 3.329, 14.429]]}, "run_times": ["melt and quench of 2 cells with the learned potential PET-MAD, 64 runs (156 atoms): 2,062 to 5,764 s each on 4 vCPUs (AMD EPYC, Intel Xeon).", "r²SCAN relaxation, 125 runs (156 atoms): 145 to 1,074 s each on 16 vCPUs (AMD EPYC, Intel Xeon).", "HSE06 single point, 4 runs (156 atoms): 440 to 993 s each on 16 vCPUs (AMD EPYC, Intel Xeon)."]}